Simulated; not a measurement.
{"formula": "Hg2P2O7·2H2O", "space_group": "P-1", "property": "point defect", "of": {"defect": "Mg on Hg's site", "site": ["Hg", "2i", 0.1938, 0.2275, 0.0246]}, "method": {"name": "HSE06 supercell at one k-point, with the atoms held where r²SCAN left them after a search in PBEsol, and corrected for its size", "program": "VASP 6.6.1, with our DFT code for the band gap and the permittivities, and pydefect 0.10.1 for the correction", "known_error": "This sort of defect wasn't checked systematically, but donors' levels deeper than 0.1 eV were 0.3 eV from measured ones on average, and anion vacancies' 0.5 eV; it binds localised holes less deeply than our study in r²SCAN, by up to 2 eV in the widest gaps."}, "notes": ["An electron that might trap itself beside it wasn't sought.", "The remaining notes are on the crystal's structure and ground state.", "The gap in r²SCAN is typically 20 to 30% too narrow, by our tests."], "caution": "Some of these results are doubtful; see the notes after them.", "values": {"stable_charges": null, "transition_levels": null}, "structure": {"cell": {"a": 6.949, "b": 7.444, "c": 7.968, "alpha": 84.65, "beta": 75.13, "gamma": 72.69}, "sites": [["Hg", "2i", 0.1938, 0.2275, 0.0246], ["Hg", "2i", 0.2571, 0.6398, 0.255], ["H", "2i", 0.1737, 0.279, 0.5143], ["H", "2i", 0.189, 0.1088, 0.6444], ["H", "2i", 0.2051, 0.0384, 0.3721], ["H", "2i", 0.4246, 0.9646, 0.2493], ["P", "2i", 0.2244, 0.5351, 0.6875], ["P", "2i", 0.3306, 0.7965, 0.86], ["O", "2i", 0.0072, 0.4321, 0.2269], ["O", "2i", 0.1171, 0.1725, 0.555], ["O", "2i", 0.1622, 0.7646, 0.018], ["O", "2i", 0.2718, 0.4866, 0.4975], ["O", "2i", 0.2746, 0.7331, 0.694], ["O", "2i", 0.2783, 0.9738, 0.2605], ["O", "2i", 0.3109, 0.0068, 0.8211], ["O", "2i", 0.3613, 0.3874, 0.7841], ["O", "2i", 0.4526, 0.315, 0.1316]], "relaxed_in": "r²SCAN", "starting_structure": "a measured one from the Crystallography Open Database"}, "ground_state": {"method": "r²SCAN", "program": "our DFT code", "energy_above_hull_meV_per_atom": 5, "magnetic_order": "none"}, "notes_on_the_results": {"notes": ["Charges from +2 to −2 were calculated, in a supercell of 102 atoms whose images lie 10.4 Å apart. There, at one mean-value k-point, away from Γ, VASP relaxed 17 defect structures with PBEsol, and then, with r²SCAN, the best at each charge that the defect held. A relaxation stops, often at its first step in the second functional, once it is predicted to gain under 4 meV more in the first or 8 meV in the second, and that gain is counted. One that runs out of steps may have up to 50 meV left. The size correction (after Kumagai and Oba) uses a static permittivity of 7.5 to 12.1 by axis. Of two sites it is on the one that is lowest at a charge of 0, by 0.11 eV in PBEsol. Its other charges were started only there, and on another site its levels may differ.", "VASP then ran HSE06 on two of the defect's structures and on the perfect cell, with the atoms held. Those are the states that were stable in r²SCAN or might become so, and the hybrid hasn't tested any other charge. The valence-band top is the perfect cell's highest level, moved by r²SCAN's step from its k-point to the true top, and the gap of 3.8 eV is HSE06's by our DFT code. These values leave out spin–orbit coupling, which narrows the ground state's gap by 0.03 eV.", "Its levels in HSE06 aren't settled, since the study in r²SCAN, with self-interaction taken out, traps a hole on it, and the hybrid binds it less than that study does, and by under 0.6 eV if at all, on a structure from that study.", "Counting from the valence-band top, the study from r²SCAN's energies, in the same gap, has (+1/0) at 0.90 eV. That study's energy at a charge of +1 isn't plain r²SCAN's, whose self-interaction tends to spread a carrier. The trapped hole's energy is taken from its orbital, as calculated in the same structure without that carrier.", "These further numbers aren't settled. By HSE06's own states, at +1 and 0, (+1/0) lies 0.20 eV above the valence-band top."]}, "run_times": {"this_property": ["Our DFT code, r²SCAN single point, 2 runs (34 atoms): 8 s (36 k-points) and 19 s (120 k-points) on 16 vCPUs.", "Our DFT code, HSE06 single point with band energies (34 atoms, 36 k-points, bands at 1 k-point): 2.5 min on 32 vCPUs (AMD EPYC).", "Our DFT code, r²SCAN single point with band energies (34 atoms, 60 k-points, bands at 4 k-points): 10 s on 16 vCPUs (AMD EPYC).", "Our DFT code, r²SCAN DFPT Γ-point phonons, permittivity and Born charges with their ground state (34 atoms, 48 k-points, further k-points of its own for the field's response): 2.9 min on 16 vCPUs (AMD EPYC).", "pydefect, finite-size charge corrections, 22 runs: 2 to 7 s each on 4 vCPUs (Intel Xeon), summing to 67 s.", "Its runs, timed or not, include those on the perfect crystal, and the semilocal search for the defect's structures."]}}